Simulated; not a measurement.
{"formula": "Zr2ON2", "space_group": "P1", "property": "Seebeck coefficient against doping and temperature", "of": {"carriers": "holes"}, "method": {"name": "Boltzmann equation at a constant relaxation time, on r²SCAN's bands with spin–orbit coupling", "program": "The DFT code and BoltzTraP2 26.3.1", "known_error": "In our only tests with gaps over 1 eV in r²SCAN, on three oxides and TiCoSb, whose gaps reach 2.2 eV, it fell short of all 14 measured coefficients, typically by a third."}, "notes": ["BoltzTraP2 interpolated the bands from 237 k-points that symmetry leaves distinct, and misses further points near the edges by about 1 meV.", "Each mass is that of one parabolic band with as many holes and the same conductivity or Seebeck coefficient.", "The values without an axis are for grains of all orientations side by side. In so low a symmetry the axes are the conductivity's principal ones, which are found anew at each doping and temperature.", "While one sign of carrier conducts, the coefficient depends on how the relaxation time changes with energy, and not on its length. The second set of values has scattering in proportion to the density of states, which in doped crystals missed measurements by more, nearly always falling short, and sometimes had the wrong sign.", "The highest power factor is sought among the dopings of 10¹⁷ to 10²¹ per cm³ that give the coefficient the carriers' own sign, and leave the Fermi level within 0.5 eV of the gap.", "Doping only moves the Fermi level in the static crystal's bands, which is crude at 10²¹ per cm³. Phonon drag and polarons are left out, and whether the crystal can be so doped or so heated isn't calculated.", "The remaining notes are on the crystal's structure and ground state.", "The gap in r²SCAN is typically 20 to 30% too narrow, by our tests."], "values": {"net_doping_per_cm3": [1e+18, 1e+19, 1e+20, 1e+21], "seebeck_coefficient_microvolt_per_K": {"300 K": [601, 404, 214, 63], "600 K": [683, 485, 288, 101], "900 K": [723, 524, 327, 134]}, "seebeck_coefficient_with_scattering_by_density_of_states_microvolt_per_K": {"300 K": [532, 336, 155, 28], "600 K": [629, 431, 236, 63], "900 K": [678, 479, 282, 95]}, "seebeck_coefficient_by_axis_microvolt_per_K": {"best conducting": {"300 K": [607, 410, 220, 68], "600 K": [686, 488, 291, 97], "900 K": [718, 519, 321, 121]}, "second": {"300 K": [597, 400, 209, 55], "600 K": [676, 477, 281, 96], "900 K": [718, 520, 322, 132]}, "third": {"300 K": [594, 397, 210, 65], "600 K": [689, 491, 296, 120], "900 K": [744, 546, 349, 166]}}, "conductivity_over_relaxation_time_1e18_per_ohm_m_s": {"300 K": [0.016, 0.16, 1.5, 11], "600 K": [0.012, 0.12, 1.2, 9.1], "900 K": [0.0092, 0.092, 0.9, 7.2]}, "conductivity_over_relaxation_time_by_axis_1e18_per_ohm_m_s": {"best conducting": {"300 K": [0.021, 0.21, 2.1, 17], "600 K": [0.017, 0.17, 1.6, 13], "900 K": [0.013, 0.13, 1.2, 9.9]}, "second": {"300 K": [0.019, 0.18, 1.7, 12], "600 K": [0.013, 0.13, 1.3, 9.3], "900 K": [0.0097, 0.097, 0.94, 7.4]}, "third": {"300 K": [0.0087, 0.086, 0.8, 5.9], "600 K": [0.0064, 0.064, 0.62, 4.9], "900 K": [0.0052, 0.051, 0.51, 4.4]}}, "fermi_level_below_the_valence_band_top_eV": {"300 K": [-0.12, -0.06, 0.01, 0.13], "600 K": [-0.3, -0.18, -0.05, 0.11], "900 K": [-0.5, -0.32, -0.14, 0.07]}, "conductivity_mass_in_electron_masses": {"300 K": [1.7, 1.7, 1.8, 2.5], "600 K": [2.3, 2.3, 2.4, 3.1], "900 K": [3.1, 3.1, 3.1, 3.9]}, "seebeck_mass_in_electron_masses": {"300 K": [2.3, 2.3, 2.3, 2.2], "600 K": [2.2, 2.2, 2.1, 1.8], "900 K": [2.0, 2.0, 1.9, 1.7]}, "highest_power_factor_over_relaxation_time_1e10_W_per_m_K2_s": {"300 K": 7.8, "600 K": 13, "900 K": 15}, "doping_at_that_power_factor_per_cm3": {"300 K": 2e+20, "600 K": 4e+20, "900 K": 5e+20}, "seebeck_coefficient_at_that_power_factor_microvolt_per_K": {"300 K": 152, "600 K": 180, "900 K": 190}, "gap_of_these_bands_eV": 1.96}, "structure": {"cell": {"a": 8.784, "b": 8.788, "c": 8.79, "alpha": 109.63, "beta": 109.41, "gamma": 109.35}, "sites": [["Zr", "1a", 0, 0, 0], ["Zr", "1a", 0.0012, 0.4944, 0.5106], ["Zr", "1a", 0.0302, 0.2719, 0.8198], ["Zr", "1a", 0.21, 0.2385, 0.5383], ["Zr", "1a", 0.2387, 0.0142, 0.7858], ["Zr", "1a", 0.2442, 0.5279, 0.2992], ["Zr", "1a", 0.2882, 0.8159, 0.0389], ["Zr", "1a", 0.4627, 0.7696, 0.749], ["Zr", "1a", 0.4892, 0.0564, 0.5672], ["Zr", "1a", 0.5119, 0.5708, 0.0764], ["Zr", "1a", 0.529, 0.2729, 0.3287], ["Zr", "1a", 0.7157, 0.7443, 0.5426], ["Zr", "1a", 0.7391, 0.5291, 0.7797], ["Zr", "1a", 0.7413, 0.0186, 0.2923], ["Zr", "1a", 0.7876, 0.3154, 0.0439], ["Zr", "1a", 0.9616, 0.7697, 0.2564], ["O", "1a", 0.0242, 0.7512, 0.0315], ["O", "1a", 0.2342, 0.5567, 0.0456], ["O", "1a", 0.2908, 0.3005, 0.824], ["O", "1a", 0.4725, 0.4809, 0.2714], ["O", "1a", 0.5227, 0.0641, 0.8366], ["O", "1a", 0.7342, 0.2477, 0.2363], ["O", "1a", 0.7813, 0.2852, 0.7797], ["O", "1a", 0.9894, 0.0372, 0.2551], ["N", "1a", 0.0071, 0.2542, 0.0601], ["N", "1a", 0.0186, 0.5684, 0.2999], ["N", "1a", 0.2052, 0.7559, 0.7557], ["N", "1a", 0.2159, 0.9833, 0.5178], ["N", "1a", 0.2618, 0.49, 0.5256], ["N", "1a", 0.2816, 0.0721, 0.0606], ["N", "1a", 0.4769, 0.3012, 0.5524], ["N", "1a", 0.4851, 0.7976, 0.5154], ["N", "1a", 0.5129, 0.0191, 0.324], ["N", "1a", 0.5205, 0.7866, 0.0185], ["N", "1a", 0.7003, 0.5104, 0.012], ["N", "1a", 0.72, 0.7672, 0.8053], ["N", "1a", 0.7611, 0.7989, 0.3323], ["N", "1a", 0.7878, 0.5335, 0.556], ["N", "1a", 0.974, 0.2637, 0.5613], ["N", "1a", 0.9777, 0.9957, 0.742]], "relaxed_in": "r²SCAN", "starting_structure": "a calculated one from the Materials Project"}, "ground_state": {"method": "r²SCAN", "program": "dft", "energy_above_hull_meV_per_atom": 0, "magnetic_order": "none"}, "notes_on_the_results": {"notes": ["The bands have a gap of 1.96 eV, against a gap of 1.96 eV without spin–orbit coupling.", "Within 0.3 eV of their top, the valence bands have maxima at a point near k = (0.27, −0.28, 0.4) (2 valleys), at a point near k = (−0.45, 0.42, 0.35) (2 valleys, in one spin–orbit branch, 0.23 eV lower), at a point near k = (−0.47, 0.42, 0.35) (2 valleys, in one spin–orbit branch, 0.24 eV lower) and at a point near k = (0.12, −0.13, 0.02) (2 valleys, 0.26 eV lower). Here k is in the reciprocal axes of the conventional cell. Valleys with a barrier of under 15 meV between them count as one. Where the coupling parts the spins, a valley that is named for a point may lie beside it."]}, "run_times": {"this_property": ["r²SCAN+SOC single point with band energies, 3 runs (40 atoms, 3×3×3 k-mesh): from 3.3 min (bands at 50 k-points) to 8.4 min (bands at 113 k-points) on 16 vCPUs (Intel Xeon), summing to 17 min.", "BoltzTraP2, band interpolation and Boltzmann transport (40 atoms, 38 bands, 237 irreducible k-points): 12 s on 4 vCPUs (Intel Xeon).", "BoltzTraP2, band interpolation and search for valleys (40 atoms, 38 bands, 237 irreducible k-points): 3 s on 4 vCPUs (Intel Xeon).", "Together these used 4.7 vCPU-hours."]}}